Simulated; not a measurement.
{"step": "Nb(CH3)3Cl2* → Nb(CH2)(CH3)2Cl2* + H*", "covered_by": "H*, 15 in the cell, or 9.8 a nm²", "face": "NbSi₂(10-12)", "about": "Part of a network of reactions for the thermal atomic layer deposition of NbSi2 on itself. The slab was cut from the crystal at rev-vdW-DF2's lattice (a = 4.810, c = 6.607 Å), and is 7.6 Å thick, with its lowest 52% of atoms held and Si outermost. In rev-vdW-DF2 it had the lowest surface energy, by only 1 to 3%, of 24 endings of 6 low-index faces that aren't polar, each in its smallest cell, at chemical potentials midway between those of the film's equilibria with its two neighbouring solids. In rev-vdW-DF2's tests of this slab with Cl, CO and an adatom, a finer k-mesh than the energies' moved an energy of adsorption by up to 0.006 eV (0.5%), a wider cell (where the site was the same) by 0.01 eV (1.0%), and more held layers by 0.03 eV (2.5%), where the percentages are of those energies' mean size.", "method": "Plane-wave PAW DFT in our DFT code. rev-vdW-DF2 made the structures and vibrations, from starts that learned potentials proposed, and r²SCAN+rVV10, optB88-vdW and RPBE are single points on those structures. optB88-vdW is close kin to rev-vdW-DF2, so their agreement shows little. RPBE has no dispersion, so it binds large fragments too weakly, to the slab and to each other. A star marks what is adsorbed. Energies are electronic, with no zero-point energy unless they say so. PET-MAD ran with D3 dispersion. The slab is Nb27Si60, with its lowest 45 atoms held, in a cell of 1.53 nm² by 25 Å, with a dipole correction. Its k-mesh is 2×2 shifted for structures and 3×3 shifted for energies, which are extrapolated from a Gaussian smearing of 0.2 eV. Each energy had a search for lower electronic states. rev-vdW-DF2's also tested for a magnet, and the other methods have spin only where it found one. In a bond or a structure the slab's atoms are marked (s) and the layer's (l), and z is from the slab's highest atom under the layer alone. Atoms count as bonded within 1.22 times the sum of their covalent radii plus 0.1 Å, and hollows of different stacking aren't told apart. Wavenumbers are with the slab held still, so by the reduced mass the stretch of a bond to one of its atoms is too low, by up to about half where that atom is much the lighter. The layer is held still too, so the stretch of a heavy atom's bond to one of its light atoms can be several times too low. The layer's copies are spectators, and whatever the equation names is added to them. Every structure has that same count, which stay whole on the slab but are arranged anew, and its energy is taken against the layer alone, as its own search arranged it, which needn't be the lowest way. What is added can squeeze the spectators into the rest of a small cell, which can cost more than on a wide face at this coverage. Only a metal atom that is added, bare or in a complex, may bond to spectators, and not if one of its ligands is their like. Any other bond to one counts as another species, and so as another step. Whether such a layer would form, or last at a process's temperature, isn't tested here. Each reactant and product is at its lowest found, in a cell of its own with the whole layer. But Nb(CH3)3Cl2* was sought by landing the free molecule, so a lower form may lie behind a barrier. A path may pass through such a form, and the values still count from the given one.", "the_layer_alone_in_rev-vdW-DF2": {"copies_by_their_bonds": {"H to 1 Nb and 1 Si": 12, "H to 1 Si": 3}}, "search": "The learned potential PET-MAD began 18 scans and 40 guesses with the bonds half made, tried tops in 64 further arrangements of the spectators, and refined the lowest. DFT tried 2 of its lowest paths, and a lower one may exist. Moves between sites, of the spectators too, are taken to be faster than the step.", "known_errors": ["Against 15 barriers of small molecules on Ru, Rh, Ir and NiAl, derived from measurements (three are those of functionals that match molecular beams, one of them RPBE), the mean absolute error was 0.41 eV (46% of the mean size) in rev-vdW-DF2, 0.50 (55%) in r²SCAN+rVV10, 0.35 (39%) in optB88-vdW and 0.16 (18%) in RPBE. On average rev-vdW-DF2 put the 7 from the gas 0.56 eV (77%) too low, the 5 splittings on the surface 0.29 eV (31%) too low and the 3 recombinations 0.28 eV (22%) too high. In rev-vdW-DF2, 29 differences between them of over 0.2 eV (0.87 on average) were 58% off, and 86% had the right sign. So rev-vdW-DF2 missed our pass mark (0.2 eV and 25%, with differences under 50% off and 85% right in sign). RPBE met it. Trends between faces are barely tested. No measured case had a halogen, a precursor or a large ligand, or was on Mo or a silicide.", "In all 26 whole reactions that were checked against tabulated enthalpies (of metal halides, carbonyls and RuO₄), all four methods put the way from the gaseous precursor to the film too far uphill, by a mean 1.6 to 1.9 eV a molecule (47% to 57% of the mean size). Their spread doesn't show this error, and how it's shared among the steps is unknown.", "That check is of clean faces. Among spectators only two values were checked, water's binding among O on Ru and CO's barrier to burning among O on Rh (with 0.44 of a layer, against the measured 0.5), and the mean absolute error was 0.18 eV (20% of the mean size) in rev-vdW-DF2, 0.33 (37%) in r²SCAN+rVV10, 0.18 (21%) in optB88-vdW and 0.27 (30%) in RPBE. These are too few for a pass.", "A lower arrangement may exist. A fragment that is no step's reactant has seldom had such a start.", "Of 161 random states and tops on covered faces, a search twice as long from another seed found one lower by over 0.1 eV for 29 (18%), by 1.12 eV at most, and only a higher one for 25. It found one for 1 of the 2 that had none.", "In 14 random cases with no spin in the narrower cells, VASP's r²SCAN+rVV10 gave the saddles' heights over their two ends within 0.008 eV of this program's on average (1.0% of their mean size), and 0.04 eV at worst."], "outcome": "The top is a saddle that was converged on DFT's forces, with a negative curvature along its mode. DFT relaxations from its two sides gave the structures before and after it. Those could stop at 0.05 eV/Å, so either may be a shelf and no true minimum.", "top_above_the_reactants_eV": {"covered": {"rev-vdW-DF2": 0.55, "r²SCAN+rVV10": 0.48, "optB88-vdW": 0.58, "RPBE": 0.56, "range": "0.10 eV, 18% of their mean size (0.10 eV without RPBE)"}, "clean": {"rev-vdW-DF2": 0.49, "r²SCAN+rVV10": 0.53, "optB88-vdW": 0.5, "RPBE": 0.51}}, "top_above_the_free_molecule_eV": {"covered": {"rev-vdW-DF2": -0.53, "r²SCAN+rVV10": -0.26, "optB88-vdW": -0.38, "RPBE": 1.75, "range": "2.28 eV, 312% of their mean size (0.27 eV without RPBE)", "signs": "differ, but only by RPBE's"}, "clean": {"rev-vdW-DF2": -1.23, "r²SCAN+rVV10": -1.15, "optB88-vdW": -1.07, "RPBE": 0.92}}, "rise_of_the_top_from_the_clean_face_eV": {"rev-vdW-DF2": 0.7, "r²SCAN+rVV10": 0.9, "optB88-vdW": 0.68, "RPBE": 0.83, "range": "0.22 eV, 28% of their mean size (0.22 eV without RPBE)", "signs": "agree"}, "entrance": "PET-MAD pressed the molecule through the layer onto the slab and lifted it off in several ways, and DFT relaxed only the highest point of the lowest one or two, with the height of its centre held and springs that keep its bonds from stretching far, which can raise it. A point whose layer then moved by over 0.8 Å is passed over, so the easiest way in may be lower. It lay 3.8 Å from the slab, and at -0.07 eV against the free molecule in rev-vdW-DF2. So no clear barrier over the gas was seen, but the potential may hide one further in. The layer moved by up to 0.4 Å in that relaxation, so a point further in may lie higher.", "rates": {"about": "By transition-state theory, at kT/h over the highest in free energy of the top and the two sides, with no tunnelling, diffusion or count of equivalent paths. Where two fragments meet, a constant is per site, and is to be multiplied by both coverages. The adsorbate's atoms vibrate harmonically on a rigid slab, with imaginary modes and those under 50 cm⁻¹ raised to that, which understates the entropy of what is loosely bound. They leave out the layer's own vibrations and the entropy of its arrangements. The products apart have no energy here, so no rise to them is counted.", "°C": [200, 300, 400], "forward": {"rev-vdW-DF2_zero_point_change_to_the_top_eV": -0.13, "rev-vdW-DF2_prefactor_over_the_top_at_300_°C_per_s": "7.6e+12", "log10_rate_constant_per_s": {"rev-vdW-DF2": [8.3, 9.2, 9.8], "r²SCAN+rVV10": [9.1, 9.8, 10.3], "optB88-vdW": [8.1, 8.9, 9.6], "RPBE": [8.3, 9.2, 9.8], "range": [1.0, 0.9, 0.7], "range_without_RPBE": [1.0, 0.9, 0.7]}}, "from_the_gas": {"about": "Of an ideal gas that is trapped at every collision, and then either leaves or takes this step, on 15 sites a nm². It assumes a free way to where the path begins, which may be a ready hole in the layer, so the real chance may be orders of magnitude lower.", "collisions_per_site_and_s_at_10_Pa": [5600.0, 5100.0, 4700.0], "log10_chance_per_collision_if_the_way_in_is_free": {"rev-vdW-DF2": [-2.7, -3.7, -4.3], "r²SCAN+rVV10": [-5.6, -6.1, -6.4], "optB88-vdW": [-4.2, -5.0, -5.4], "RPBE": [-27.0, -23.7, -21.4], "range": [24.3, 20.0, 17.1], "range_without_RPBE": [2.9, 2.4, 2.1]}}}, "in_rev-vdW-DF2": {"apart": {"Nb(CH3)3Cl2*": "Nb to 3 Nb and 3 Si; C to 1 Si; C to 1 Nb; H to 1 Nb; Cl to 1 Nb (×2)", "H*": "H to 1 Nb and 1 Si"}, "along_the_path": {"before": {"eV_against_the_top_on_the_structures_mesh": -0.5, "parting_C10–H13_Å": 1.15, "bonded": "Nb to 3 Nb and 3 Si; C to 1 Si; C to 1 Nb; H to 1 Nb; Cl to 1 Nb (×2)"}, "top": {"eV_against_the_top_on_the_structures_mesh": 0.0, "parting_C10–H13_Å": 1.72, "bonded": "Nb to 3 Nb and 3 Si; C to 1 Si; C to 1 Nb; H to 1 Nb and 1 Si; Cl to 1 Nb (×2)"}, "after": {"eV_against_the_top_on_the_structures_mesh": -0.06, "parting_C10–H13_Å": 2.1, "bonded": "Nb to 3 Nb and 3 Si; C to 1 Si; C to 1 Nb; H to 1 Nb and 1 Si; Cl to 1 Nb (×2)"}}, "at_the_top": {"bonds_to_the_slab_Å": {"Nb1–Si(s)": [2.53, 2.55, 3.17], "Nb1–Nb(s)": [3.23, 3.28, 3.48], "C6–Si(s)": [1.94], "C10–Nb(s)": [2.43], "H13–Si(s)": [1.8], "H13–Nb(s)": [1.92], "Cl14–Nb(s)": [2.64], "Cl15–Nb(s)": [2.55]}, "own_bonds_Å": {"Nb1–C2": 2.26, "Nb1–C6": 2.59, "Nb1–H9": 2.18, "Nb1–C10": 2.18, "Nb1–Cl14": 2.66, "Nb1–Cl15": 2.53}, "bader_charge_e": -1.52, "bader_charges_e": {"Nb1": 1.52, "C2": -0.36, "C6": -0.72, "C10": -0.61, "Cl14": -0.61, "Cl15": -0.59}, "work_function_eV": {"the_layer_alone": 4.55, "with_it": 4.71}, "wavenumbers_cm-1": "753i 92 114 121 129 150 176 183 190 217 232 235 248 270 291 311 354 390 447 488 511 569 614 629 703 727 750 894 942 1154 1268 1329 1346 1393 1399 1407 1431 2782 2920 2922 2958 2987 2996 3028 3036", "to_the_nearest_spectators_Å": ["H7–H(l) 2.12", "H13–H(l) 2.20", "H13–H(l) 2.55"], "structure_Å": "Nb1 0.00 0.00 1.10; C2 -0.05 -0.13 3.36; H3 -1.03 0.05 3.84; H4 0.21 -1.19 3.54; H5 0.71 0.50 3.84; C6 -2.09 1.49 1.39; H7 -2.04 2.58 1.56; H8 -3.12 1.12 1.50; H9 -1.54 1.04 2.25; C10 0.91 1.96 1.32; H11 1.87 1.99 1.87; H12 0.22 2.66 1.82; H13 1.42 3.33 0.42; Cl14 -2.14 -1.54 1.45; Cl15 2.39 -0.60 1.67; Si(s) 0.22 -0.32 -2.04; Nb(s) -2.23 -1.38 -1.19; Nb(s) 1.03 2.21 -1.09; Nb(s) 2.45 -0.76 -0.87; Si(s) -1.60 1.21 -0.47; Si(s) 0.19 -2.19 -0.14; Si(s) 2.06 4.63 -0.65; H(l) -3.25 4.31 1.47; H(l) -0.59 3.15 -0.45; H(l) 3.42 4.91 0.24"}}, "notes": ["In RPBE the reactant lies above the free molecule at this structure, so barriers and rates from that state mean little there."], "notes_on_the_results": {"doubts": ["The top, with the layer, moves an atom of the slab by about 0.91 Å, so it doesn't simply lie on the face as that was cut."]}, "run_times": ["a search for a fragment's layers with the learned potential PET-MAD (123 atoms): 2,771 s on 16 vCPUs (AMD EPYC).", "anneals by molecular dynamics, and relaxations with a learned potential, and not DFT (102 atoms): 114 s on one shared H100.", "relaxations with a learned potential, and not DFT (102 atoms): 1 s on one shared H100.", "rev-vdW-DF2 relaxation of a slab in our DFT code, 5 runs (102 atoms): 50 to 261 s each on 16 vCPUs (AMD EPYC, Intel Xeon).", "rev-vdW-DF2 single point on a slab in our DFT code, with a search for lower electronic states, 4 runs (102 to 117 atoms): 20 to 476 s each on 16 vCPUs (AMD EPYC).", "a search for a fragment's poses with the learned potential PET-MAD (102 atoms): 1,352 s on 16 vCPUs (AMD EPYC).", "a search for a step's saddles with the learned potential PET-MAD, 2 runs (102 to 117 atoms): 705 to 884 s each on 16 vCPUs (AMD EPYC, Intel Xeon).", "a search for a fragment's poses among spectators with the learned potential PET-MAD (117 atoms): 981 s on 16 vCPUs (Intel Xeon).", "rev-vdW-DF2 search for a saddle and its ends in our DFT code, with the learned potential PET-MAD choosing the steps (117 atoms): 920 s on 16 vCPUs (Intel Xeon).", "r²SCAN+rVV10 single point on a slab in our DFT code, with a search for lower electronic states, 2 runs (102 to 117 atoms): 203 to 332 s each on 16 vCPUs (AMD EPYC, Intel Xeon).", "optB88-vdW single point on a slab in our DFT code, with a search for lower electronic states, 2 runs (102 to 117 atoms): 44 to 53 s each on 16 vCPUs (AMD EPYC).", "RPBE single point on a slab in our DFT code, with a search for lower electronic states, 2 runs (102 to 117 atoms): 34 to 112 s each on 16 vCPUs (AMD EPYC, Intel Xeon).", "rev-vdW-DF2 force constants of an adsorbate by finite differences in our DFT code, 3 runs (117 atoms): 452 to 612 s each on 16 vCPUs (AMD EPYC, Intel Xeon)."]}